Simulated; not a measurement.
{"formula": "BaAuAl6", "space_group": "P4/mmm", "property": "electric field gradients and quadrupole couplings", "method": {"name": "r²SCAN", "program": "dft", "known_error": "These runs use's own PAW data, which differ from the ground state's."}, "notes": ["The gradients are for atoms at rest. Vzz is the tensor's principal value of largest size. A coupling is the size of eQVzz/h, for the isotope's tabulated quadrupole moment Q (Stone, IAEA, INDC(NDS)-0833, 2021). A site's number counts its element's sites in the structure's order.", "Spin–orbit coupling is left out, which can move the gradients at and beside Au. In our tests it moved some heavy elements' by next to nothing, and Bi's in Bi₂Se₃ by over half."], "caution": "Some of these results are doubtful; see the notes after them.", "structure": {"cell": {"a": 4.458, "c": 8.521}, "sites": [["Ba", "1a", 0, 0, 0], ["Au", "1b", 0, 0, 0.5], ["Al", "2h", 0.5, 0.5, 0.1559], ["Al", "4i", 0, 0.5, 0.3327]], "relaxed_in": "r²SCAN", "starting_structure": "a calculated one from the Open Quantum Materials Database"}, "values": {"sites": {"Ba": {"Vzz_1e21_V_per_m2": 5.46, "asymmetry": 0.0, "isotope": "137Ba", "quadrupole_coupling_size_MHz": 31.2, "highest_NQR_line_MHz": 15.6}, "Au": {"Vzz_1e21_V_per_m2": 6.06, "asymmetry": 0.0, "Vzz_axis": "along c", "isotope": "197Au", "quadrupole_coupling_size_MHz": 80.1, "highest_NQR_line_MHz": 40.1}, "Al1": {"Vzz_1e21_V_per_m2": -0.53, "asymmetry": 0.0, "isotope": "27Al", "quadrupole_coupling_size_MHz": 1.89, "highest_NQR_line_MHz": 0.566}, "Al2": {"Vzz_1e21_V_per_m2": 1.3, "asymmetry": 0.92, "isotope": "27Al", "quadrupole_coupling_size_MHz": 4.6, "highest_NQR_line_MHz": 1.23}}}, "ground_state": {"method": "r²SCAN", "program": "dft", "energy_above_hull_meV_per_atom": 8, "magnetic_order": "none"}, "notes_on_the_results": {"notes": ["By Löwdin's projections in the DFT code, Au's d orbitals hold 9.50 electrons, and dxy + dx²−y² − (dxz + dyz)/2 − dz² is −0.04, with z along the axis of Vzz. These counts move charge from anions to cations, so they compare only between sites with like neighbours, and to about 0.03 electron. A positive imbalance makes Vzz more positive, but uneven p orbitals, which aren't counted, often outweigh it.", "The gradient at Au is less sure than the known error says. Those of linear gold(I) were 11 to 38% too small, and those of square-planar gold(III) up to 1.9 mm/s off, most of all where the measured one is near zero.", "At Ba, Al1 and Al2, a coarser mesh of k-points may change the gradient by up to a quarter, or by 0.04 × 10²¹ V/m² where it is small.", "Where the asymmetry is near 1, Vzz's sign and axis say little."]}, "run_times": {"this_property": ["r²SCAN single point with electric field gradients (8 atoms, 2,268 k-points): 69 s on 4 vCPUs (Intel Xeon).", "r²SCAN single point with electric field gradients on a coarser k-mesh as a check (8 atoms, 1,152 k-points): 18 s on 4 vCPUs (Intel Xeon).", "r²SCAN single point (8 atoms, 512 k-points): 10 s on 4 vCPUs (AMD EPYC).", "Together these used 6.5 vCPU-minutes."]}}